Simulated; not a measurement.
{"formula": "Nb3VTe6", "space_group": "P6_322", "property": "magnetic moments under pressure", "method": {"name": "r²SCAN+rVV10, from cells of slightly less and more volume with the shape and atoms relaxed, at 0 K", "program": "dft", "known_error": "In our tests of r²SCAN on three strongly magnetic metals, the net moment's fall with pressure was within 12% of the measured one in two of them, but three times too small in YFe₂, and in 29 crystals whose d ln m/d ln V was 1 or more, another meta-GGA found no magnetic order in half, and typically differed by a factor of two in the rest."}, "notes": ["The values leave out spin–orbit coupling.", "The remaining notes are on the crystal's structure and ground state.", "r²SCAN+rVV10 can give a metal moments that are too large, or that the real one lacks, and can choose the wrong order."], "structure": {"cell": {"a": 6.49, "c": 13.537}, "sites": [["Nb", "2a", 0, 0, 0], ["Nb", "4f", "1/3", "2/3", 0.0021], ["V", "2c", "1/3", "2/3", 0.25], ["Te", "12i", 0.007, 0.3341, 0.8688]], "relaxed_in": "r²SCAN+rVV10", "starting_structure": "a guess, made by putting other elements into another crystal's structure, and relaxing or resizing it with learned potentials"}, "values": {"log_moment_slope_with_log_volume": 1.28, "hydrostatic_bulk_modulus_GPa": 65.1}, "ground_state": {"method": "r²SCAN+rVV10", "program": "dft", "energy_above_hull_meV_per_atom": 0, "magnetic_order": "ferromagnetic"}, "notes_on_the_results": {"notes": ["With 2% less and more volume (steps of 0.02 in ln V), and the shape and atoms relaxed, in the same magnetic order, the pressure changes by +1.37 and −1.23 GPa, which is a bulk modulus of 65.1 GPa. Each 1% of volume changes a by 0.27% and c by 0.45%.", "The integral of the spin density's size, which is 0.31 μB per atom, changes by −2.46% when squeezed and by +2.65% when stretched, so d ln m/d ln V is 1.28. The net moment changes by −0.004 and +0.007 μB per formula unit."]}, "run_times": {"this_property": ["r²SCAN+rVV10 relaxation in a fixed cell, 5 runs (20 atoms, 256 k-points, spin-polarised): from 31 s (1 step) to 1.9 min (4 steps) on 16 vCPUs, summing to 5.8 min."]}}